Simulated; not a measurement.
{"formula": "Ca2TiMoO6", "space_group": "P-1", "property": "magnetic ground state among collinear orders", "method": {"name": "r²SCAN+U (U = 1.4 eV on Ti and 2.7 eV on Mo)", "program": "dft", "known_error": "On oxides and halides with a U in our tests, it told rightly whether a magnet has a net moment or is an antiferromagnet in 158 of 184, missed measured ordered moments by 0.3 μB on average, and gave an order to 10 of 11 that really have none. Its competing phases and elements may have used one too. Put on one zero, their energies agreed within 0.13 meV per atom in nine of ten, but about one magnetic run in fifty ended in another state."}, "notes": ["The moments are spins alone, and a site's is that within a sphere whose radius is about 0.4 of its atom's shortest bond. That holds only a third to three quarters of a 4d or 5d ion's spin.", "A label such as Mo1 counts that element's sites, in the structure's order.", "The gap in r²SCAN+U may be too narrow, but a U on Mo or W can also open a gap in a crystal that is really a metal.", "With a U, an order of the d orbitals can distort a crystal far more than it really does."], "caution": "Some of these results are doubtful; see the notes after them.", "values": {"magnetic_order": "antiferromagnetic", "kind_of_order_is_decided_in_this_method": true, "net_moment_μB_per_formula_unit": 0.0, "site_moments_μB": {"Mo1": [1.06, -1.06], "Mo2": [1.05, -1.05], "O2": [0.04, -0.04], "O4": [0.03, -0.03]}, "list_of_orders": [{"order": "the ground state's order (spins opposed in none of the Mo1–Mo2 pairs at 3.84 Å, all of the Mo1–Mo1 pairs at 5.42 Å and all at 5.57 Å)", "energy_meV_per_magnetic_atom": -12.6}, {"order": "spins opposed in none of the Mo1–Mo2 pairs at 3.84 Å, none of the Mo1–Mo1 pairs at 5.42 Å and all at 5.57 Å", "energy_meV_per_magnetic_atom": -11.0}, {"order": "spins opposed in none of the Mo1–Mo2 pairs at 3.84 Å, all of the Mo1–Mo1 pairs at 5.42 Å and none at 5.57 Å", "energy_meV_per_magnetic_atom": -6.3}, {"order": "parallel spins", "energy_meV_per_magnetic_atom": 0}, {"order": "spins opposed in all of the Mo1–Mo2 pairs at 3.84 Å, all of the Mo1–Mo1 pairs at 5.42 Å and all at 5.57 Å", "energy_meV_per_magnetic_atom": 37}]}, "structure": {"cell": {"a": 5.421, "b": 5.573, "c": 7.673, "alpha": 89.89, "beta": 89.73, "gamma": 89.98}, "sites": [["Ca", "2i", 0.0143, 0.5529, 0.251], ["Ca", "2i", 0.4884, 0.0449, 0.249], ["Ti", "1a", 0, 0, 0], ["Ti", "1b", 0, 0, 0.5], ["Mo", "1e", 0.5, 0.5, 0], ["Mo", "1h", 0.5, 0.5, 0.5], ["O", "2i", 0.0863, 0.0255, 0.7496], ["O", "2i", 0.1958, 0.285, 0.4516], ["O", "2i", 0.2018, 0.2928, 0.0446], ["O", "2i", 0.2873, 0.8026, 0.0458], ["O", "2i", 0.2937, 0.7947, 0.4545], ["O", "2i", 0.4135, 0.5241, 0.7501]], "relaxed_in": "r²SCAN+U (U = 1.4 eV on Ti and 2.7 eV on Mo)", "starting_structure": "a calculated one from the Open Quantum Materials Database"}, "ground_state": {"method": "r²SCAN+U", "program": "dft", "energy_above_hull_meV_per_atom": 5}, "notes_on_the_results": {"notes": ["By their coarse meshes of k-points, the list's energies can be several meV off.", "The crystal's structure is within 0.1 Å of space group P2_1/m.", "The crystal's relaxation began in space group P2_1/m with 20 atoms in the primitive cell, and didn't keep that symmetry.", "Spins are parallel out to 3.84 Å, and opposed in all of the Mo1–Mo1 pairs at 5.42 Å and in all of the Mo2–Mo2 pairs at 5.42 Å. The spins form alternating (110) layers, 3.9 Å apart. The pairs that O bridges at over 140° are Mo–O–Mo at 3.84 Å (151°), all parallel.", "This is the lowest state found from 13 collinear starts. The list's distances and energies, per Mo, are from rougher runs with fewer k-points, on the structure relaxed from parallel spins. With the two compared states relaxed and with the full k-points, this state lies 12.7 meV per Mo below parallel spins. The list leaves out further states, from +8.8 up.", "The electrons with a U may settle in several states, and this is the lowest that a search found in this cell. The orbitals with a U have less symmetry than the starting structure, and the atoms were free to follow. A run that starts from free atoms' orbitals, with high parallel spins, ends instead in another insulating state. That lies 7 meV per atom above the lowest state that a search of the orbitals finds, with both on a starting guess that a learned potential had relaxed and DFT hadn't."]}}